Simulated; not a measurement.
{"formula": "NH4FeMo2O8", "space_group": "Pnma", "property": "a calculation that gave no result", "of": {"calculation": "magnetocrystalline anisotropy", "settings": {"functional": "r2SCAN", "self-consistent": false}}, "method": {"name": "magnetocrystalline anisotropy, for the crystal as relaxed in r²SCAN+U (U = 2.5 eV on Fe and 2.7 eV on Mo)", "program": "dft"}, "notes": ["The remaining notes are on the crystal's structure and ground state.", "In our tests on oxides, the gap in r²SCAN with a U missed measured ones by 0.5 eV on average, and was about as often too wide as too narrow.", "r²SCAN+U can choose the wrong magnetic order, or give one to a crystal that really has none."], "structure": {"cell": {"a": 14.794, "b": 5.671, "c": 8.77}, "sites": [["N", "4c", 0.1178, 0.25, 0.0388], ["H", "4c", 0.0717, 0.25, 0.1263], ["H", "4c", 0.1815, 0.25, 0.085], ["H", "8d", 0.109, 0.1027, 0.9727], ["Fe", "4c", 0.3835, 0.25, 0.1893], ["Mo", "4c", 0.2203, 0.25, 0.4993], ["Mo", "4c", 0.4659, 0.25, 0.7924], ["O", "4c", 0.1354, 0.25, 0.3673], ["O", "4c", 0.3244, 0.25, 0.3926], ["O", "4c", 0.3648, 0.25, 0.6961], ["O", "4c", 0.4486, 0.25, 0.9913], ["O", "8d", 0.0306, 0.501, 0.7694], ["O", "8d", 0.204, 0.5111, 0.6103]], "relaxed_in": "r²SCAN+U (U = 2.5 eV on Fe and 2.7 eV on Mo)", "starting_structure": "a measured one from the Crystallography Open Database"}, "ground_state": {"method": "r²SCAN+U", "program": "dft", "energy_above_hull_meV_per_atom": 44, "magnetic_order": "antiferromagnetic"}, "notes_on_the_results": {"notes": ["The anisotropy is not settled, since the spins' response to spin–orbit coupling comes out unstable. An unstable response may be the method's fault, or the calculated collinear order may be no minimum."]}, "run_times": {"this_calculation": ["r²SCAN single point with force-theorem magnetic anisotropy, stopped by an error, 3 runs (64 atoms, 18 k-points, spin-polarised): 5.6 to 14 min each on 16 vCPUs (Intel Xeon), summing to 28 min."]}}